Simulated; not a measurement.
{"material": "amorphous Si₀.₇Hf₀.₃O₂ on 4H-SiC", "family": "amorphous insulators on GaN and silicon carbide", "design": {"channel": "4H-SiC", "host": "Si", "guest": "Hf", "share": 0.3, "nitrogen": 0}, "what": "one periodic stack of amorphous Si₀.₇Hf₀.₃O₂ and 4H-SiC(0001), with two interfaces", "formula": "Hf10C120H24O80Si144", "method": "Quenched from the melt with the learned potential PET-MAD, and partly relaxed in r²SCAN with the channel's inner planes held. The barriers use this stack's line-up, HSE06 edges for the channel, and dielectric-dependent PBE0 edges for the vibrating glass. The channel is two mirrored halves, whose backs are capped with hydrogen and face each other across a gap.", "check_against_measurements": {"summary": "Barriers for holes were compared with 18 photoemission values from three groups, mostly of simple oxides on GaN. A change of insulator within one group's values was 0.63 eV off, against 1.03 eV for predicting no change, but among the metal oxides alone it was hardly better than predicting no change. Barriers for electrons failed the same check (1.6 eV off, no better than no change), and oxynitrides, the interface's own dipole and the other properties are unchecked.", "properties": {"barrier for holes": {"bar": "missed, with an error in a change of 0.63 eV, where 0.5 was allowed and predicting no change gives 1.03", "least_change_taken_as_resolved": "0.65 eV"}}, "failed": {"barrier for electrons": "an error in a change of 1.63 eV, against a bar of 0.50 and 1.60 for predicting no change"}}, "known_limit": "Against 12 measured cases on GaN and SiC, ten of this method's conduction edges were within about 0.8 eV, as often high as low. MgO's was about 3 eV too low, and that of an oxide of Al and Ti 1.5 eV too high. So a change in the barrier for electrons between insulators was no better than predicting none.", "caveats": ["By our own rule, a cell is partly crystallised if its cations' strongest Bragg peak is over half a perfect crystal's. Glassy ones have 0.15 to 0.4 of it, and some lie between.", "The hybrid's gaps of these glasses can miss those of real films by about 2 eV either way. Silica's is 9.9 eV against a measured 8.9 (Afanas'ev and Stesmans, 2000), and MgO's barriers on GaN are 2.3 eV for holes and 0.1 for electrons, against a measured 1.2 and 2.8 (Supardan and colleagues, 2019)."], "against_photoemission": "This very pair wasn't compared. In the check's SiO₂ on 4H-SiC, the insulator's conduction edge over the channel's valence edge is 0.13 eV above one group's measured value, and the barrier for holes is 0.88 eV above one group's measured value. This design may miss by another amount.", "quench_ps": 13.8, "partly_crystallised": false, "strongest_bragg_peak_of_the_cations": 0.233, "barriers_ev": {"electrons": 1.819, "holes": 3.49}, "r2scan_gap_at_one_k_point_ev": 3.145, "largest_force_left_ev_angstrom": 0.089, "structure_from_learned_potential": {"lattice_angstrom": [[9.228, 5.328, 0.0], [-9.228, 5.328, 0.0], [0.0, 0.0, 47.248]], "sites_fractional": [["Si", 0.9984, 0.499, 0.5806], ["Si", 0.1684, 0.841, 0.5822], ["Si", 0.001, 0.0019, 0.5792], ["Si", 0.1686, 0.3376, 0.579], ["Si", 0.333, 0.6683, 0.5792], ["Si", 0.3331, 0.1701, 0.5788], ["Si", 0.4974, 0.5028, 0.5803], ["Si", 0.6714, 0.8384, 0.5802], ["Si", 0.5028, 0.0052, 0.58], ["Si", 0.6669, 0.3313, 0.5801], ["Si", 0.8326, 0.6674, 0.5805], ["Si", 0.8376, 0.1669, 0.5789], ["C", 0.1657, 0.6706, 0.5682], ["C", 0.3352, 0.0027, 0.5667], ["C", 0.1659, 0.1689, 0.5662], ["C", 0.334, 0.5027, 0.5652], ["C", 0.5019, 0.8368, 0.5678], ["C", 0.5025, 0.3372, 0.5674], ["C", 0.6661, 0.6685, 0.5676], ["C", 0.8353, 0.0008, 0.5652], ["C", 0.6698, 0.1683, 0.5665], ["C", 0.8316, 0.4996, 0.567], ["C", 0.0003, 0.8345, 0.5673], ["C", 0.0013, 0.3353, 0.5664], ["Si", 0.1662, 0.6676, 0.5274], ["Si", 0.3334, 0.9999, 0.5269], ["Si", 0.1661, 0.1669, 0.5264], ["Si", 0.3335, 0.5004, 0.5262], ["Si", 0.5004, 0.834, 0.5271], ["Si", 0.5008, 0.3344, 0.5269], ["Si", 0.6664, 0.667, 0.5271], ["Si", 0.8337, 0.9999, 0.5261], ["Si", 0.6672, 0.167, 0.5266], ["Si", 0.8327, 0.4997, 0.527], ["Si", 0.0001, 0.8333, 0.5271], ["Si", 0.0002, 0.3338, 0.5266], ["C", 0.1667, 0.5, 0.5135], ["C", 0.3333, 0.8333, 0.5135], ["C", 0.1667, 1.0, 0.5135], ["C", 0.3333, 0.3333, 0.5135], ["C", 0.5, 0.6667, 0.5135], ["C", 0.5, 0.1667, 0.5135], ["C", 0.6667, 0.5, 0.5135], ["C", 0.8333, 0.8333, 0.5135], ["C", 0.6667, 1.0, 0.5135], ["C", 0.8333, 0.3333, 0.5135], ["C", 0.0, 0.6667, 0.5135], ["C", 0.0, 0.1667, 0.5135], ["Si", 0.1667, 0.5, 0.4734], ["Si", 0.3333, 0.8333, 0.4734], ["Si", 0.1667, 1.0, 0.4734], ["Si", 0.3333, 0.3333, 0.4734], ["Si", 0.5, 0.6667, 0.4734], ["Si", 0.5, 0.1667, 0.4734], ["Si", 0.6667, 0.5, 0.4734], ["Si", 0.8333, 0.8333, 0.4734], ["Si", 0.6667, 1.0, 0.4734], ["Si", 0.8333, 0.3333, 0.4734], ["Si", 0.0, 0.6667, 0.4734], ["Si", 0.0, 0.1667, 0.4734], ["C", 0.1667, 0.6667, 0.4601], ["C", 0.3333, 0.0, 0.4601], ["C", 0.1667, 0.1667, 0.4601], ["C", 0.3333, 0.5, 0.4601], ["C", 0.5, 0.8333, 0.4601], ["C", 0.5, 0.3333, 0.4601], ["C", 0.6667, 0.6667, 0.4601], ["C", 0.8333, 0.0, 0.4601], ["C", 0.6667, 0.1667, 0.4601], ["C", 0.8333, 0.5, 0.4601], ["C", 0.0, 0.8333, 0.4601], ["C", 0.0, 0.3333, 0.4601], ["Si", 0.1667, 0.6667, 0.4201], ["Si", 0.3333, 0.0, 0.4201], ["Si", 0.1667, 0.1667, 0.4201], ["Si", 0.3333, 0.5, 0.4201], ["Si", 0.5, 0.8333, 0.4201], ["Si", 0.5, 0.3333, 0.4201], ["Si", 0.6667, 0.6667, 0.4201], ["Si", 0.8333, 0.0, 0.4201], ["Si", 0.6667, 0.1667, 0.4201], ["Si", 0.8333, 0.5, 0.4201], ["Si", 0.0, 0.8333, 0.4201], ["Si", 0.0, 0.3333, 0.4201], ["C", 1.0, 0.5, 0.4069], ["C", 0.1667, 0.8333, 0.4069], ["C", 0.0, 0.0, 0.4069], ["C", 0.1667, 0.3333, 0.4069], ["C", 0.3333, 0.6667, 0.4069], ["C", 0.3333, 0.1667, 0.4069], ["C", 0.5, 0.5, 0.4069], ["C", 0.6667, 0.8333, 0.4069], ["C", 0.5, 1.0, 0.4069], ["C", 0.6667, 0.3333, 0.4069], ["C", 0.8333, 0.6667, 0.4069], ["C", 0.8333, 0.1667, 0.4069], ["Si", 1.0, 0.5, 0.3668], ["Si", 0.1667, 0.8333, 0.3668], ["Si", 0.0, 0.0, 0.3668], ["Si", 0.1667, 0.3333, 0.3668], ["Si", 0.3333, 0.6667, 0.3668], ["Si", 0.3333, 0.1667, 0.3668], ["Si", 0.5, 0.5, 0.3668], ["Si", 0.6667, 0.8333, 0.3668], ["Si", 0.5, 1.0, 0.3668], ["Si", 0.6667, 0.3333, 0.3668], ["Si", 0.8333, 0.6667, 0.3668], ["Si", 0.8333, 0.1667, 0.3668], ["C", 0.1667, 0.6667, 0.3535], ["C", 0.3333, 0.0, 0.3535], ["C", 0.1667, 0.1667, 0.3535], ["C", 0.3333, 0.5, 0.3535], ["C", 0.5, 0.8333, 0.3535], ["C", 0.5, 0.3333, 0.3535], ["C", 0.6667, 0.6667, 0.3535], ["C", 0.8333, 0.0, 0.3535], ["C", 0.6667, 0.1667, 0.3535], ["C", 0.8333, 0.5, 0.3535], ["C", 0.0, 0.8333, 0.3535], ["C", 0.0, 0.3333, 0.3535], ["H", 0.1667, 0.6667, 0.3308], ["H", 0.3333, 0.0, 0.3308], ["H", 0.1667, 0.1667, 0.3308], ["H", 0.3333, 0.5, 0.3308], ["H", 0.5, 0.8333, 0.3308], ["H", 0.5, 0.3333, 0.3308], ["H", 0.6667, 0.6667, 0.3308], ["H", 0.8333, 0.0, 0.3308], ["H", 0.6667, 0.1667, 0.3308], ["H", 0.8333, 0.5, 0.3308], ["H", 0.0, 0.8333, 0.3308], ["H", 0.0, 0.3333, 0.3308], ["Si", 0.9958, 0.4986, 0.0015], ["Si", 0.1608, 0.8307, 0.0019], ["Si", 0.005, 0.0039, 0.9989], ["Si", 0.1621, 0.3332, 0.0014], ["Si", 0.3309, 0.6649, 0.001], ["Si", 0.3298, 0.1726, 0.0009], ["Si", 0.4967, 0.5034, 0.9994], ["Si", 0.6606, 0.8322, 0.9985], ["Si", 0.4841, 0.9938, 0.9968], ["Si", 0.6666, 0.3377, 0.9993], ["Si", 0.8306, 0.6677, 0.0023], ["Si", 0.8308, 0.1693, 0.9991], ["C", 0.1644, 0.6648, 0.0137], ["C", 0.3281, 0.002, 0.0131], ["C", 0.1638, 0.168, 0.0146], ["C", 0.3308, 0.4993, 0.014], ["C", 0.4968, 0.8359, 0.0127], ["C", 0.4999, 0.3374, 0.0123], ["C", 0.6632, 0.6686, 0.0133], ["C", 0.8321, 0.9996, 0.0106], ["C", 0.6581, 0.1635, 0.0105], ["C", 0.8309, 0.5001, 0.0149], ["C", 0.9971, 0.8354, 0.0138], ["C", 0.9954, 0.3331, 0.0143], ["Si", 0.1664, 0.6659, 0.0536], ["Si", 0.3331, 0.0006, 0.0532], ["Si", 0.1659, 0.1665, 0.0538], ["Si", 0.3332, 0.4999, 0.0536], ["Si", 0.4999, 0.8346, 0.0528], ["Si", 0.5004, 0.3345, 0.053], ["Si", 0.6656, 0.6671, 0.0533], ["Si", 0.8332, 0.9997, 0.0523], ["Si", 0.6645, 0.1656, 0.0521], ["Si", 0.8328, 0.4995, 0.054], ["Si", 0.9996, 0.8343, 0.0536], ["Si", 0.999, 0.3333, 0.0537], ["C", 0.1667, 0.5, 0.0665], ["C", 0.3333, 0.8333, 0.0665], ["C", 0.1667, 1.0, 0.0665], ["C", 0.3333, 0.3333, 0.0665], ["C", 0.5, 0.6667, 0.0665], ["C", 0.5, 0.1667, 0.0665], ["C", 0.6667, 0.5, 0.0665], ["C", 0.8333, 0.8333, 0.0665], ["C", 0.6667, 1.0, 0.0665], ["C", 0.8333, 0.3333, 0.0665], ["C", 0.0, 0.6667, 0.0665], ["C", 0.0, 0.1667, 0.0665], ["Si", 0.1667, 0.5, 0.1066], ["Si", 0.3333, 0.8333, 0.1066], ["Si", 0.1667, 1.0, 0.1066], ["Si", 0.3333, 0.3333, 0.1066], ["Si", 0.5, 0.6667, 0.1066], ["Si", 0.5, 0.1667, 0.1066], ["Si", 0.6667, 0.5, 0.1066], ["Si", 0.8333, 0.8333, 0.1066], ["Si", 0.6667, 1.0, 0.1066], ["Si", 0.8333, 0.3333, 0.1066], ["Si", 0.0, 0.6667, 0.1066], ["Si", 0.0, 0.1667, 0.1066], ["C", 0.1667, 0.6667, 0.1199], ["C", 0.3333, 0.0, 0.1199], ["C", 0.1667, 0.1667, 0.1199], ["C", 0.3333, 0.5, 0.1199], ["C", 0.5, 0.8333, 0.1199], ["C", 0.5, 0.3333, 0.1199], ["C", 0.6667, 0.6667, 0.1199], ["C", 0.8333, 0.0, 0.1199], ["C", 0.6667, 0.1667, 0.1199], ["C", 0.8333, 0.5, 0.1199], ["C", 0.0, 0.8333, 0.1199], ["C", 0.0, 0.3333, 0.1199], ["Si", 0.1667, 0.6667, 0.1599], ["Si", 0.3333, 0.0, 0.1599], ["Si", 0.1667, 0.1667, 0.1599], ["Si", 0.3333, 0.5, 0.1599], ["Si", 0.5, 0.8333, 0.1599], ["Si", 0.5, 0.3333, 0.1599], ["Si", 0.6667, 0.6667, 0.1599], ["Si", 0.8333, 0.0, 0.1599], ["Si", 0.6667, 0.1667, 0.1599], ["Si", 0.8333, 0.5, 0.1599], ["Si", 0.0, 0.8333, 0.1599], ["Si", 0.0, 0.3333, 0.1599], ["C", 1.0, 0.5, 0.1731], ["C", 0.1667, 0.8333, 0.1731], ["C", 0.0, 0.0, 0.1731], ["C", 0.1667, 0.3333, 0.1731], ["C", 0.3333, 0.6667, 0.1731], ["C", 0.3333, 0.1667, 0.1731], ["C", 0.5, 0.5, 0.1731], ["C", 0.6667, 0.8333, 0.1731], ["C", 0.5, 1.0, 0.1731], ["C", 0.6667, 0.3333, 0.1731], ["C", 0.8333, 0.6667, 0.1731], ["C", 0.8333, 0.1667, 0.1731], ["Si", 1.0, 0.5, 0.2132], ["Si", 0.1667, 0.8333, 0.2132], ["Si", 0.0, 0.0, 0.2132], ["Si", 0.1667, 0.3333, 0.2132], ["Si", 0.3333, 0.6667, 0.2132], ["Si", 0.3333, 0.1667, 0.2132], ["Si", 0.5, 0.5, 0.2132], ["Si", 0.6667, 0.8333, 0.2132], ["Si", 0.5, 1.0, 0.2132], ["Si", 0.6667, 0.3333, 0.2132], ["Si", 0.8333, 0.6667, 0.2132], ["Si", 0.8333, 0.1667, 0.2132], ["C", 0.1667, 0.6667, 0.2265], ["C", 0.3333, 0.0, 0.2265], ["C", 0.1667, 0.1667, 0.2265], ["C", 0.3333, 0.5, 0.2265], ["C", 0.5, 0.8333, 0.2265], ["C", 0.5, 0.3333, 0.2265], ["C", 0.6667, 0.6667, 0.2265], ["C", 0.8333, 0.0, 0.2265], ["C", 0.6667, 0.1667, 0.2265], ["C", 0.8333, 0.5, 0.2265], ["C", 0.0, 0.8333, 0.2265], ["C", 0.0, 0.3333, 0.2265], ["H", 0.1667, 0.6667, 0.2492], ["H", 0.3333, 0.0, 0.2492], ["H", 0.1667, 0.1667, 0.2492], ["H", 0.3333, 0.5, 0.2492], ["H", 0.5, 0.8333, 0.2492], ["H", 0.5, 0.3333, 0.2492], ["H", 0.6667, 0.6667, 0.2492], ["H", 0.8333, 0.0, 0.2492], ["H", 0.6667, 0.1667, 0.2492], ["H", 0.8333, 0.5, 0.2492], ["H", 0.0, 0.8333, 0.2492], ["H", 0.0, 0.3333, 0.2492], ["O", 0.2417, 0.7659, 0.9203], ["Si", 0.3146, 0.5397, 0.8995], ["Si", 0.5845, 0.1622, 0.6366], ["O", 0.1565, 0.191, 0.9203], ["Si", 0.8032, 0.3735, 0.737], ["O", 0.7047, 0.7651, 0.7343], ["O", 0.6914, 0.3703, 0.9648], ["O", 0.2107, 0.1169, 0.7196], ["O", 0.8508, 0.0148, 0.661], ["O", 0.0595, 0.2392, 0.8713], ["O", 0.5296, 0.1619, 0.8464], ["O", 0.9669, 0.5075, 0.7295], ["O", 0.8581, 0.6167, 0.8241], ["O", 0.0126, 0.6507, 0.8708], ["O", 0.324, 0.1736, 0.6126], ["O", 0.2027, 0.9183, 0.683], ["Si", 0.1988, 0.2429, 0.8864], ["O", 0.9517, 0.9595, 0.7577], ["Si", 0.2808, 0.8889, 0.9437], ["O", 0.9413, 0.7653, 0.719], ["O", 0.9321, 0.3554, 0.901], ["O", 0.1863, 0.3602, 0.6135], ["O", 0.2052, 0.5881, 0.7077], ["Si", 0.7016, 0.2354, 0.8442], ["Si", 0.8452, 0.0068, 0.6275], ["O", 0.1929, 0.3792, 0.7683], ["O", 0.8779, 0.106, 0.9112], ["Si", 0.3161, 0.5452, 0.6927], ["Hf", 0.4434, 0.9456, 0.75], ["O", 0.4934, 0.5255, 0.9648], ["O", 0.6718, 0.4032, 0.7348], ["Hf", 0.3463, 0.144, 0.835], ["O", 0.2732, 0.7104, 0.8212], ["O", 0.7449, 0.2407, 0.8113], ["Si", 0.9402, 0.0152, 0.7894], ["O", 0.0737, 0.1609, 0.8021], ["Si", 0.8602, 0.7938, 0.7446], ["O", 0.4624, 0.7716, 0.7485], ["Si", 0.8378, 0.5174, 0.9542], ["O", 0.7549, 0.2569, 0.7112], ["Hf", 0.5871, 0.2945, 0.6958], ["O", 0.9758, 0.4962, 0.9663], ["O", 0.6959, 0.1667, 0.6601], ["O", 0.4367, 0.9664, 0.9621], ["Si", 0.7629, 0.1726, 0.7827], ["O", 0.3226, 0.1887, 0.9666], ["Si", 0.2369, 0.8308, 0.8086], ["O", 0.8098, 0.0526, 0.7882], ["Si", 0.9007, 0.206, 0.8842], ["O", 0.6658, 0.313, 0.616], ["O", 0.8283, 0.6579, 0.6149], ["Si", 0.188, 0.0991, 0.9449], ["O", 0.3076, 0.5131, 0.6597], ["O", 0.8447, 0.1481, 0.6133], ["O", 0.3439, 0.2819, 0.806], ["O", 0.0823, 0.7583, 0.7923], ["Hf", 0.0726, 0.6983, 0.7055], ["O", 0.4719, 0.5046, 0.615], ["O", 0.8788, 0.5578, 0.9222], ["O", 0.3347, 0.4076, 0.8885], ["Si", 0.9241, 0.7377, 0.7999], ["Si", 0.2668, 0.004, 0.7128], ["O", 0.0388, 0.0178, 0.9641], ["Hf", 0.0005, 0.274, 0.9372], ["O", 0.3452, 0.6635, 0.9664], ["O", 0.5158, 0.0256, 0.6147], ["O", 0.2378, 0.4419, 0.8227], ["O", 0.8442, 0.1873, 0.9652], ["Si", 0.9161, 0.5415, 0.8461], ["O", 0.1733, 0.8702, 0.6163], ["Si", 0.2589, 0.2453, 0.6958], ["O", 0.155, 0.8187, 0.9678], ["Si", 0.2177, 0.3211, 0.7988], ["O", 0.7735, 0.1534, 0.8611], ["O", 0.025, 0.4858, 0.8341], ["O", 0.013, 0.6389, 0.6675], ["O", 0.8756, 0.3163, 0.7628], ["O", 0.631, 0.8069, 0.9637], ["Hf", 0.062, 0.5896, 0.9058], ["O", 0.452, 0.1451, 0.6569], ["O", 0.7101, 0.4376, 0.6687], ["O", 0.7007, 0.8636, 0.6146], ["Hf", 0.2353, 0.0384, 0.6441], ["O", 0.4809, 0.6515, 0.701], ["Hf", 0.8614, 0.5312, 0.6403], ["O", 0.3643, 0.9344, 0.7874], ["O", 0.9202, 0.8832, 0.81], ["O", 0.1758, 0.4812, 0.9203], ["O", 0.9649, 0.208, 0.716], ["O", 0.4592, 0.6528, 0.9173], ["Si", 0.326, 0.5051, 0.6263], ["O", 0.4308, 0.3381, 0.6942], ["O", 0.8326, 0.6835, 0.7708], ["O", 0.1504, 0.3252, 0.9676], ["Si", 0.4844, 0.6637, 0.9514], ["O", 0.2427, 0.0036, 0.9281], ["O", 0.2272, 0.8656, 0.7337], ["Si", 0.5709, 0.7789, 0.7238], ["O", 0.7705, 0.3984, 0.8563], ["O", 0.2291, 0.9361, 0.832], ["Hf", 0.083, 0.3887, 0.7354], ["O", 0.6246, 0.1086, 0.7629], ["O", 0.2541, 0.1525, 0.8694], ["Hf", 0.7895, 0.1051, 0.6909], ["O", 0.9908, 0.0061, 0.6146], ["O", 0.3334, 0.6513, 0.6137], ["O", 0.2354, 0.38, 0.7075], ["O", 0.1844, 0.1684, 0.6665], ["O", 0.6265, 0.9383, 0.7099], ["O", 0.9811, 0.4841, 0.6146], ["Si", 0.1997, 0.5558, 0.8373], ["O", 0.2564, 0.5905, 0.8711], ["O", 0.4427, 0.0854, 0.7167], ["O", 0.8344, 0.6556, 0.9679]]}, "structure_after_r2scan": {"lattice_angstrom": [[9.228, 5.328, 0.0], [-9.228, 5.328, 0.0], [0.0, 0.0, 47.248]], "sites_fractional": [["Si", 0.0003, 0.4971, 0.5803], ["Si", 0.1698, 0.8385, 0.5819], ["Si", 0.0022, 0.0002, 0.5787], ["Si", 0.1698, 0.3352, 0.5789], ["Si", 0.3341, 0.6658, 0.5796], ["Si", 0.3344, 0.1678, 0.579], ["Si", 0.4996, 0.5007, 0.5799], ["Si", 0.6718, 0.8356, 0.5799], ["Si", 0.5044, 0.003, 0.5798], ["Si", 0.669, 0.3293, 0.5802], ["Si", 0.8348, 0.6664, 0.5805], ["Si", 0.838, 0.1647, 0.5787], ["C", 0.1674, 0.6686, 0.5682], ["C", 0.3367, 0.001, 0.5668], ["C", 0.1678, 0.1675, 0.5662], ["C", 0.3352, 0.501, 0.5652], ["C", 0.5023, 0.8343, 0.5679], ["C", 0.5039, 0.3349, 0.5675], ["C", 0.6678, 0.6668, 0.5675], ["C", 0.8358, 0.9992, 0.5651], ["C", 0.6709, 0.1664, 0.5663], ["C", 0.8333, 0.4984, 0.5671], ["C", 0.0018, 0.8331, 0.5672], ["C", 0.0022, 0.333, 0.5665], ["Si", 0.1666, 0.6673, 0.5274], ["Si", 0.3336, 0.9996, 0.5269], ["Si", 0.1665, 0.1667, 0.5265], ["Si", 0.3336, 0.5001, 0.5262], ["Si", 0.5003, 0.8335, 0.5271], ["Si", 0.5011, 0.3339, 0.527], ["Si", 0.6668, 0.6667, 0.5271], ["Si", 0.8337, 0.9996, 0.526], ["Si", 0.6674, 0.1668, 0.5265], ["Si", 0.8329, 0.4994, 0.527], ["Si", 0.0004, 0.833, 0.527], ["Si", 0.0004, 0.3332, 0.5266], ["C", 0.1667, 0.5, 0.5135], ["C", 0.3333, 0.8333, 0.5135], ["C", 0.1667, 1.0, 0.5135], ["C", 0.3333, 0.3333, 0.5135], ["C", 0.5, 0.6667, 0.5135], ["C", 0.5, 0.1667, 0.5135], ["C", 0.6667, 0.5, 0.5135], ["C", 0.8333, 0.8333, 0.5135], ["C", 0.6667, 1.0, 0.5135], ["C", 0.8333, 0.3333, 0.5135], ["C", 0.0, 0.6667, 0.5135], ["C", 0.0, 0.1667, 0.5135], ["Si", 0.1667, 0.5, 0.4734], ["Si", 0.3333, 0.8333, 0.4734], ["Si", 0.1667, 1.0, 0.4734], ["Si", 0.3333, 0.3333, 0.4734], ["Si", 0.5, 0.6667, 0.4734], ["Si", 0.5, 0.1667, 0.4734], ["Si", 0.6667, 0.5, 0.4734], ["Si", 0.8333, 0.8333, 0.4734], ["Si", 0.6667, 1.0, 0.4734], ["Si", 0.8333, 0.3333, 0.4734], ["Si", 0.0, 0.6667, 0.4734], ["Si", 0.0, 0.1667, 0.4734], ["C", 0.1667, 0.6667, 0.4601], ["C", 0.3333, 0.0, 0.4601], ["C", 0.1667, 0.1667, 0.4601], ["C", 0.3333, 0.5, 0.4601], ["C", 0.5, 0.8333, 0.4601], ["C", 0.5, 0.3333, 0.4601], ["C", 0.6667, 0.6667, 0.4601], ["C", 0.8333, 0.0, 0.4601], ["C", 0.6667, 0.1667, 0.4601], ["C", 0.8333, 0.5, 0.4601], ["C", 0.0, 0.8333, 0.4601], ["C", 0.0, 0.3333, 0.4601], ["Si", 0.1667, 0.6667, 0.4201], ["Si", 0.3333, 0.0, 0.4201], ["Si", 0.1667, 0.1667, 0.4201], ["Si", 0.3333, 0.5, 0.4201], ["Si", 0.5, 0.8333, 0.4201], ["Si", 0.5, 0.3333, 0.4201], ["Si", 0.6667, 0.6667, 0.4201], ["Si", 0.8333, 0.0, 0.4201], ["Si", 0.6667, 0.1667, 0.4201], ["Si", 0.8333, 0.5, 0.4201], ["Si", 0.0, 0.8333, 0.4201], ["Si", 0.0, 0.3333, 0.4201], ["C", 1.0, 0.5, 0.4069], ["C", 0.1667, 0.8333, 0.4069], ["C", 0.0, 0.0, 0.4069], ["C", 0.1667, 0.3333, 0.4069], ["C", 0.3333, 0.6667, 0.4069], ["C", 0.3333, 0.1667, 0.4069], ["C", 0.5, 0.5, 0.4069], ["C", 0.6667, 0.8333, 0.4069], ["C", 0.5, 1.0, 0.4069], ["C", 0.6667, 0.3333, 0.4069], ["C", 0.8333, 0.6667, 0.4069], ["C", 0.8333, 0.1667, 0.4069], ["Si", 1.0, 0.5, 0.3668], ["Si", 0.1667, 0.8333, 0.3668], ["Si", 0.0, 0.0, 0.3668], ["Si", 0.1667, 0.3333, 0.3668], ["Si", 0.3333, 0.6667, 0.3668], ["Si", 0.3333, 0.1667, 0.3668], ["Si", 0.5, 0.5, 0.3668], ["Si", 0.6667, 0.8333, 0.3668], ["Si", 0.5, 1.0, 0.3668], ["Si", 0.6667, 0.3333, 0.3668], ["Si", 0.8333, 0.6667, 0.3668], ["Si", 0.8333, 0.1667, 0.3668], ["C", 0.1667, 0.6667, 0.3535], ["C", 0.3333, 0.0, 0.3535], ["C", 0.1667, 0.1667, 0.3535], ["C", 0.3333, 0.5, 0.3535], ["C", 0.5, 0.8333, 0.3535], ["C", 0.5, 0.3333, 0.3535], ["C", 0.6667, 0.6667, 0.3535], ["C", 0.8333, 0.0, 0.3535], ["C", 0.6667, 0.1667, 0.3535], ["C", 0.8333, 0.5, 0.3535], ["C", 0.0, 0.8333, 0.3535], ["C", 0.0, 0.3333, 0.3535], ["H", 0.1667, 0.6667, 0.3308], ["H", 0.3333, 0.0, 0.3308], ["H", 0.1667, 0.1667, 0.3308], ["H", 0.3333, 0.5, 0.3308], ["H", 0.5, 0.8333, 0.3308], ["H", 0.5, 0.3333, 0.3308], ["H", 0.6667, 0.6667, 0.3308], ["H", 0.8333, 0.0, 0.3308], ["H", 0.6667, 0.1667, 0.3308], ["H", 0.8333, 0.5, 0.3308], ["H", 0.0, 0.8333, 0.3308], ["H", 0.0, 0.3333, 0.3308], ["Si", 0.9972, 0.4976, 0.0015], ["Si", 0.1619, 0.8294, 0.0019], ["Si", 0.0061, 0.0024, 0.9991], ["Si", 0.1634, 0.3315, 0.0015], ["Si", 0.3322, 0.6635, 0.0011], ["Si", 0.3308, 0.1703, 0.0012], ["Si", 0.4973, 0.5012, 0.9998], ["Si", 0.6617, 0.8305, 0.9987], ["Si", 0.4853, 0.9921, 0.9971], ["Si", 0.6671, 0.3359, 0.9993], ["Si", 0.8312, 0.6659, 0.0019], ["Si", 0.8317, 0.1677, 0.999], ["C", 0.1655, 0.6638, 0.0136], ["C", 0.329, 0.0004, 0.0133], ["C", 0.1649, 0.1665, 0.0147], ["C", 0.3312, 0.4978, 0.0142], ["C", 0.4979, 0.8346, 0.0128], ["C", 0.5006, 0.3355, 0.0124], ["C", 0.6646, 0.6671, 0.0134], ["C", 0.8329, 0.9985, 0.0106], ["C", 0.6592, 0.1623, 0.0104], ["C", 0.8318, 0.499, 0.0148], ["C", 0.9975, 0.8335, 0.0136], ["C", 0.9964, 0.3321, 0.0141], ["Si", 0.1666, 0.6656, 0.0536], ["Si", 0.3331, 0.0002, 0.0532], ["Si", 0.166, 0.1662, 0.0538], ["Si", 0.333, 0.4995, 0.0536], ["Si", 0.5, 0.8342, 0.0529], ["Si", 0.5004, 0.3342, 0.053], ["Si", 0.666, 0.6668, 0.0532], ["Si", 0.8334, 0.9993, 0.0522], ["Si", 0.6646, 0.1653, 0.0521], ["Si", 0.8329, 0.4993, 0.0539], ["Si", 0.9995, 0.8339, 0.0535], ["Si", 0.9992, 0.3331, 0.0536], ["C", 0.1667, 0.5, 0.0665], ["C", 0.3333, 0.8333, 0.0665], ["C", 0.1667, 1.0, 0.0665], ["C", 0.3333, 0.3333, 0.0665], ["C", 0.5, 0.6667, 0.0665], ["C", 0.5, 0.1667, 0.0665], ["C", 0.6667, 0.5, 0.0665], ["C", 0.8333, 0.8333, 0.0665], ["C", 0.6667, 1.0, 0.0665], ["C", 0.8333, 0.3333, 0.0665], ["C", 0.0, 0.6667, 0.0665], ["C", 0.0, 0.1667, 0.0665], ["Si", 0.1667, 0.5, 0.1066], ["Si", 0.3333, 0.8333, 0.1066], ["Si", 0.1667, 1.0, 0.1066], ["Si", 0.3333, 0.3333, 0.1066], ["Si", 0.5, 0.6667, 0.1066], ["Si", 0.5, 0.1667, 0.1066], ["Si", 0.6667, 0.5, 0.1066], ["Si", 0.8333, 0.8333, 0.1066], ["Si", 0.6667, 1.0, 0.1066], ["Si", 0.8333, 0.3333, 0.1066], ["Si", 0.0, 0.6667, 0.1066], ["Si", 0.0, 0.1667, 0.1066], ["C", 0.1667, 0.6667, 0.1199], ["C", 0.3333, 0.0, 0.1199], ["C", 0.1667, 0.1667, 0.1199], ["C", 0.3333, 0.5, 0.1199], ["C", 0.5, 0.8333, 0.1199], ["C", 0.5, 0.3333, 0.1199], ["C", 0.6667, 0.6667, 0.1199], ["C", 0.8333, 0.0, 0.1199], ["C", 0.6667, 0.1667, 0.1199], ["C", 0.8333, 0.5, 0.1199], ["C", 0.0, 0.8333, 0.1199], ["C", 0.0, 0.3333, 0.1199], ["Si", 0.1667, 0.6667, 0.1599], ["Si", 0.3333, 0.0, 0.1599], ["Si", 0.1667, 0.1667, 0.1599], ["Si", 0.3333, 0.5, 0.1599], ["Si", 0.5, 0.8333, 0.1599], ["Si", 0.5, 0.3333, 0.1599], ["Si", 0.6667, 0.6667, 0.1599], ["Si", 0.8333, 0.0, 0.1599], ["Si", 0.6667, 0.1667, 0.1599], ["Si", 0.8333, 0.5, 0.1599], ["Si", 0.0, 0.8333, 0.1599], ["Si", 0.0, 0.3333, 0.1599], ["C", 1.0, 0.5, 0.1731], ["C", 0.1667, 0.8333, 0.1731], ["C", 0.0, 0.0, 0.1731], ["C", 0.1667, 0.3333, 0.1731], ["C", 0.3333, 0.6667, 0.1731], ["C", 0.3333, 0.1667, 0.1731], ["C", 0.5, 0.5, 0.1731], ["C", 0.6667, 0.8333, 0.1731], ["C", 0.5, 1.0, 0.1731], ["C", 0.6667, 0.3333, 0.1731], ["C", 0.8333, 0.6667, 0.1731], ["C", 0.8333, 0.1667, 0.1731], ["Si", 1.0, 0.5, 0.2132], ["Si", 0.1667, 0.8333, 0.2132], ["Si", 0.0, 0.0, 0.2132], ["Si", 0.1667, 0.3333, 0.2132], ["Si", 0.3333, 0.6667, 0.2132], ["Si", 0.3333, 0.1667, 0.2132], ["Si", 0.5, 0.5, 0.2132], ["Si", 0.6667, 0.8333, 0.2132], ["Si", 0.5, 1.0, 0.2132], ["Si", 0.6667, 0.3333, 0.2132], ["Si", 0.8333, 0.6667, 0.2132], ["Si", 0.8333, 0.1667, 0.2132], ["C", 0.1667, 0.6667, 0.2265], ["C", 0.3333, 0.0, 0.2265], ["C", 0.1667, 0.1667, 0.2265], ["C", 0.3333, 0.5, 0.2265], ["C", 0.5, 0.8333, 0.2265], ["C", 0.5, 0.3333, 0.2265], ["C", 0.6667, 0.6667, 0.2265], ["C", 0.8333, 0.0, 0.2265], ["C", 0.6667, 0.1667, 0.2265], ["C", 0.8333, 0.5, 0.2265], ["C", 0.0, 0.8333, 0.2265], ["C", 0.0, 0.3333, 0.2265], ["H", 0.1667, 0.6667, 0.2492], ["H", 0.3333, 0.0, 0.2492], ["H", 0.1667, 0.1667, 0.2492], ["H", 0.3333, 0.5, 0.2492], ["H", 0.5, 0.8333, 0.2492], ["H", 0.5, 0.3333, 0.2492], ["H", 0.6667, 0.6667, 0.2492], ["H", 0.8333, 0.0, 0.2492], ["H", 0.6667, 0.1667, 0.2492], ["H", 0.8333, 0.5, 0.2492], ["H", 0.0, 0.8333, 0.2492], ["H", 0.0, 0.3333, 0.2492], ["O", 0.2432, 0.76, 0.9208], ["Si", 0.3225, 0.5329, 0.9], ["Si", 0.5974, 0.1594, 0.6364], ["O", 0.1636, 0.186, 0.9205], ["Si", 0.8267, 0.3695, 0.7372], ["O", 0.7345, 0.7552, 0.7313], ["O", 0.6919, 0.3671, 0.9647], ["O", 0.2403, 0.1041, 0.7205], ["O", 0.8556, 0.008, 0.6602], ["O", 0.0698, 0.2312, 0.8715], ["O", 0.5451, 0.1555, 0.8457], ["O", 0.9915, 0.5008, 0.7296], ["O", 0.8766, 0.6056, 0.8231], ["O", 0.0252, 0.6415, 0.8706], ["O", 0.3279, 0.1683, 0.6129], ["O", 0.231, 0.9094, 0.6826], ["Si", 0.2091, 0.2362, 0.8869], ["O", 0.9749, 0.9506, 0.7575], ["Si", 0.2836, 0.8845, 0.944], ["O", 0.9742, 0.7596, 0.7194], ["O", 0.9403, 0.3467, 0.9007], ["O", 0.1889, 0.3563, 0.6135], ["O", 0.2271, 0.5763, 0.7078], ["Si", 0.7169, 0.2261, 0.8438], ["Si", 0.8458, 0.0022, 0.6266], ["O", 0.2112, 0.3681, 0.7684], ["O", 0.8862, 0.0972, 0.9116], ["Si", 0.337, 0.5324, 0.6926], ["Hf", 0.4731, 0.9305, 0.7487], ["O", 0.4942, 0.5219, 0.9652], ["O", 0.6937, 0.3955, 0.7349], ["Hf", 0.3624, 0.1409, 0.8355], ["O", 0.2898, 0.702, 0.8217], ["O", 0.7633, 0.2299, 0.8111], ["Si", 0.9646, 0.0063, 0.7893], ["O", 0.1002, 0.1494, 0.8024], ["Si", 0.887, 0.7857, 0.7439], ["O", 0.4915, 0.7552, 0.7486], ["Si", 0.8381, 0.5129, 0.9539], ["O", 0.782, 0.2551, 0.711], ["Hf", 0.6113, 0.2855, 0.6949], ["O", 0.9774, 0.4941, 0.9661], ["O", 0.7022, 0.161, 0.6615], ["O", 0.4382, 0.9633, 0.9625], ["Si", 0.7859, 0.1647, 0.7826], ["O", 0.3255, 0.1845, 0.9669], ["Si", 0.2598, 0.8231, 0.8075], ["O", 0.8376, 0.0484, 0.7881], ["Si", 0.9111, 0.1967, 0.8844], ["O", 0.6738, 0.3097, 0.616], ["O", 0.8343, 0.6591, 0.615], ["Si", 0.1919, 0.0939, 0.9453], ["O", 0.3183, 0.5005, 0.6597], ["O", 0.8419, 0.1435, 0.6133], ["O", 0.369, 0.281, 0.8063], ["O", 0.1035, 0.7498, 0.7917], ["Hf", 0.1002, 0.6897, 0.7048], ["O", 0.4763, 0.5015, 0.6146], ["O", 0.8795, 0.5478, 0.9216], ["O", 0.344, 0.4007, 0.8895], ["Si", 0.9449, 0.728, 0.7993], ["Si", 0.2977, 0.9933, 0.7123], ["O", 0.0412, 0.0161, 0.9641], ["Hf", 0.0035, 0.2655, 0.9378], ["O", 0.348, 0.6611, 0.9665], ["O", 0.5208, 0.0221, 0.6147], ["O", 0.2532, 0.4322, 0.8229], ["O", 0.8452, 0.1835, 0.965], ["Si", 0.9323, 0.5315, 0.8458], ["O", 0.1759, 0.8631, 0.6163], ["Si", 0.2822, 0.2333, 0.6971], ["O", 0.1567, 0.8171, 0.9678], ["Si", 0.2388, 0.3139, 0.7991], ["O", 0.7845, 0.1417, 0.8612], ["O", 0.0411, 0.4762, 0.8338], ["O", 0.0316, 0.635, 0.6672], ["O", 0.8978, 0.3097, 0.7629], ["O", 0.6331, 0.8044, 0.964], ["Hf", 0.0658, 0.5813, 0.9066], ["O", 0.4658, 0.1443, 0.6566], ["O", 0.7296, 0.4354, 0.6687], ["O", 0.7006, 0.8592, 0.6144], ["Hf", 0.2513, 0.0319, 0.6442], ["O", 0.503, 0.6415, 0.6998], ["Hf", 0.876, 0.5374, 0.64], ["O", 0.3879, 0.9133, 0.7855], ["O", 0.9399, 0.8723, 0.8096], ["O", 0.1823, 0.4758, 0.9204], ["O", 0.9855, 0.1976, 0.7155], ["O", 0.4655, 0.6488, 0.9176], ["Si", 0.3305, 0.4999, 0.626], ["O", 0.4536, 0.328, 0.6952], ["O", 0.8534, 0.6746, 0.7702], ["O", 0.1532, 0.3213, 0.9677], ["Si", 0.4876, 0.6608, 0.9519], ["O", 0.2465, 0.9993, 0.9281], ["O", 0.2591, 0.8535, 0.7327], ["Si", 0.5962, 0.7657, 0.723], ["O", 0.7864, 0.3888, 0.8558], ["O", 0.2539, 0.9353, 0.8295], ["Hf", 0.1032, 0.3782, 0.7353], ["O", 0.6486, 0.0974, 0.7626], ["O", 0.2659, 0.1469, 0.8696], ["Hf", 0.8064, 0.0983, 0.6913], ["O", 0.9908, 0.0039, 0.6138], ["O", 0.335, 0.6459, 0.6141], ["O", 0.2589, 0.3693, 0.7084], ["O", 0.2003, 0.1558, 0.6684], ["O", 0.6467, 0.9283, 0.7107], ["O", 0.9855, 0.4816, 0.6143], ["Si", 0.2155, 0.5468, 0.8375], ["O", 0.2698, 0.583, 0.871], ["O", 0.4732, 0.0749, 0.7157], ["O", 0.8358, 0.6517, 0.9675]]}, "definitions": "The barrier for holes is the channel's valence edge less the insulator's, and that for electrons is the insulator's conduction edge less the channel's. By our own rule, the glass's valence edge passes over one filled level for every 20 anions, which in oxides usually puts it 0.2 to 0.7 eV under the highest, and with nitrogen can put it further. Its conduction edge passes over up to as many empty levels that are spread over fewer than ten atoms.", "run_times": ["r²SCAN and HSE06 on the channel's crystal (8 atoms): 8 s on 16 vCPUs (Intel Xeon).", "melt, quench and vibrations of the glass with PET-MAD, 6 runs (111 atoms): 2,100 to 2,562 s each on 4 vCPUs (AMD EPYC).", "r²SCAN relaxation of the glass in the DFT code, 6 runs (111 atoms): 136 to 384 s each on 16 vCPUs (AMD EPYC, Intel Xeon).", "levels of the glass in the DFT code, once with HSE06 and twice with dielectric-dependent PBE0, 6 runs (111 atoms): 381 to 595 s each on 16 vCPUs (AMD EPYC, Intel Xeon).", "melt and quench of the insulator on the channel with PET-MAD, 10 runs (282 atoms): 1,130 to 2,326 s each on 16 vCPUs (AMD EPYC).", "r²SCAN relaxation of the stack in the DFT code, 10 runs (378 atoms): 210 to 433 s each on 16 vCPUs (AMD EPYC, Intel Xeon)."]}